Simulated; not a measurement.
{"formula": "Sr2MnRh4As3", "space_group": "P-4m2", "property": "magnetic ground state among collinear orders", "method": {"name": "r²SCAN", "program": "dft", "known_error": "On metals of V to Ni other than oxides and halides in our tests, it told rightly whether a magnet has a net moment or is an antiferromagnet in 82 of 96, made strong magnets' net moments 14% too large on average, and gave moments to 13 of 22 that have no magnetic order. Its competing phases and elements may have used any of our builds. Put on one zero, their energies agreed within 0.13 meV per atom in nine of ten, but about one magnetic run in fifty ended in another state."}, "notes": ["The moments are spins alone, and a site's is that within a sphere whose radius is about 0.4 of its atom's shortest bond.", "Plain r²SCAN's moments in the antiferromagnetic metals that we tested were about right where the measured ones are large, but 1 to 2 μB too high where those are about 2 μB or less. Plain r²SCAN also gives moments, small or large, to many metals that have no magnetic order."], "caution": "Some of these results are doubtful; see the notes after them.", "structure": {"cell": {"a": 4.23, "c": 10.33}, "sites": [["Sr", "2g", 0, 0.5, 0.2489], ["Mn", "1a", 0, 0, 0], ["Rh", "1c", 0.5, 0.5, 0.5], ["Rh", "1d", 0, 0, 0.5], ["Rh", "2g", 0, 0.5, 0.8715], ["As", "1b", 0.5, 0.5, 0], ["As", "2g", 0, 0.5, 0.6333]], "relaxed_in": "r²SCAN", "starting_structure": "a calculated one from the Alexandria database"}, "values": {"magnetic_order": "antiferromagnetic", "kind_of_order_is_decided_in_this_method": true, "net_moment_μB_per_formula_unit": 0.0, "site_moments_μB": {"Mn": [3.75, -3.75]}, "list_of_orders": [{"order": "the ground state's order (spins opposed in all of the Mn–Mn pairs at 4.20 Å and all at 10.49 Å)", "energy_meV_per_magnetic_atom": -196}, {"order": "spins opposed in all of the Mn–Mn pairs at 4.20 Å and half at 10.49 Å", "energy_meV_per_magnetic_atom": -164}, {"order": "spins opposed in all of the Mn–Mn pairs at 4.20 Å and none at 10.49 Å", "energy_meV_per_magnetic_atom": -146}, {"order": "spins opposed in half of the Mn–Mn pairs at 4.20 Å and none at 10.49 Å", "energy_meV_per_magnetic_atom": -80}, {"order": "parallel spins", "energy_meV_per_magnetic_atom": 0}]}, "ground_state": {"method": "r²SCAN", "program": "dft", "energy_above_hull_meV_per_atom": 24}, "notes_on_the_results": {"notes": ["By their coarse meshes of k-points, the list's energies can be several meV off.", "Spins are opposed in all of the Mn–Mn pairs at 4.23 Å and in none at 5.98 Å. The spins form alternating (111) layers, 2.9 Å apart.", "This is the lowest state found from seven collinear starts. The list's distances and energies, per Mn, are from rougher runs with fewer k-points, on the structure relaxed from parallel spins. With the two compared states relaxed and with the full k-points, this state lies 225 meV per Mn below parallel spins. The list leaves out further states, from −67 up."]}}